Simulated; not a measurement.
{"formula": "Sr2ScAsO6", "space_group": "Fm-3m", "property": "electric field gradients and quadrupole couplings", "method": {"name": "r²SCAN", "program": "dft", "known_error": "In our tests on 74 crystals, 83 quadrupole couplings of various elements lay typically 10% from the measured ones, and within 25% four times in five, though small ones can be far off."}, "notes": ["The gradients are for atoms at rest. Vzz is the tensor's principal value of largest size. A coupling is the size of eQVzz/h, for the isotope's tabulated quadrupole moment Q (Stone, IAEA, INDC(NDS)-0833, 2021).", "The remaining notes are on the crystal's structure and ground state.", "The gap in r²SCAN is typically 20 to 30% too narrow, by our tests."], "structure": {"cell": {"a": 7.811}, "sites": [["Sr", "8c", 0.25, 0.25, 0.25], ["Sc", "4a", 0, 0, 0], ["As", "4b", 0.5, 0.5, 0.5], ["O", "24e", 0.265, 0, 0]], "relaxed_in": "r²SCAN", "starting_structure": "a calculated one from the Alexandria database"}, "values": {"sites": {"Sr": {"Vzz_1e21_V_per_m2": 0.0}, "Sc": {"Vzz_1e21_V_per_m2": 0.0}, "As": {"Vzz_1e21_V_per_m2": 0.0}, "O": {"Vzz_1e21_V_per_m2": 9.62, "asymmetry": 0.0, "Vzz_axis": "along ⟨100⟩ (towards a neighbouring As)", "isotope": "17O", "quadrupole_coupling_size_MHz": 5.96, "highest_NQR_line_MHz": 1.79}}}, "ground_state": {"method": "r²SCAN", "program": "dft", "energy_above_hull_meV_per_atom": 28, "magnetic_order": "none"}, "notes_on_the_results": {"notes": ["Among the atoms of O, Vzz lies along 3 different directions.", "By Löwdin's projections, O's p orbital along the axis of Vzz holds 1.51 electrons, and the two across it 1.76 each on average. These counts move charge from anions to cations, so they compare only between sites with like neighbours, and to about 0.03 electron. In our tests such counts followed large changes of a gradient, but not always those of about 10%."]}, "run_times": {"this_property": ["r²SCAN single point with electric field gradients (10 atoms, 7×7×7 k-mesh): 5 s on 4 vCPUs (AMD EPYC).", "r²SCAN single point (10 atoms, 7×7×7 k-mesh): 6 s on 4 vCPUs (AMD EPYC).", "Together these used 44 vCPU-seconds."]}}